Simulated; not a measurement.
{"series": "surface segregation, as its sublattice changes (dopant: N; crystal: 3C-SiC; face: (001)-2×1; cover: H)", "what_changes": "its sublattice", "about": "These values are gathered from the members' own records, and the series may have further members that aren't given here. A pair of members is compared in the methods that have both. The methods disagree on it if two put it in opposite orders, each by more than any stated margin, and it's otherwise too close to tell if one is within that margin. Signs are counted likewise. A percentage is null where the mean size is within the margin. Agreement between methods doesn't show that they're right.", "quantities": [{"quantity": "the segregation energy from a deep layer to the lowest site in the outermost layer of the atoms that it replaces, with any cover left in place, in eV", "methods_and_checks": ["Plane-wave PAW DFT on slabs in the DFT code, with no zero-point terms. The structures were relaxed with r²SCAN+rVV10, and any other method is a single point on those. This sort of step missed our check against measurements. Against 6 measured segregation enthalpies on Si(001) and Ge(001), r²SCAN+rVV10 was off by 0.29 eV on average (53% of their mean size), and too low in 4. On the same structures the error was 0.30 eV (53%) in HSE06-D3(BJ), 0.26 eV (47%) in rev-vdW-DF2, 0.28 eV (51%) in RPBE. Of 9 differences over 0.3 eV between those cases, r²SCAN+rVV10 had the right sign in 8, and was off by 0.39 eV (72%) on average. The references are all one laboratory's, from growth that may not have reached equilibrium, and no compound was checked. RPBE has no dispersion term, so can put a state that dispersion binds, as it does a large adsorbed molecule, far too high. The methods' agreement is therefore also counted without it. "], "members": [{"member": "C sites", "note": "The program warned of one of its states in HSE06-D3(BJ).", "r²SCAN+rVV10": 0.14, "HSE06-D3(BJ)": 0.13, "rev-vdW-DF2": 0.15, "RPBE": 0.17}, {"member": "Si sites", "note": "Its own record lists a doubt.", "r²SCAN+rVV10": -4.1, "HSE06-D3(BJ)": -4.3, "rev-vdW-DF2": -3.63, "RPBE": -3.7}], "agreement": {"margin": 0.03, "all methods but RPBE": {"on_each_member's_sign": {"agree": 2, "disagree": 0}, "on_each_pair's_order": {"agree": 1, "disagree": 0}}, "all methods": {"on_each_member's_sign": {"agree": 2, "disagree": 0}, "on_each_pair's_order": {"agree": 1, "disagree": 0}}, "HSE06-D3(BJ) against r²SCAN+rVV10": {"on_each_member's_sign": {"agree": 2, "disagree": 0}, "on_each_pair's_order": {"agree": 1, "disagree": 0}, "mean_difference": -0.105, "mean_absolute_difference_as_percent_of_the_mean_size": 5.0, "mean_absolute_difference_in_changes_between_members_as_percent_of_their_mean_size": 4.5}, "rev-vdW-DF2 against r²SCAN+rVV10": {"on_each_member's_sign": {"agree": 2, "disagree": 0}, "on_each_pair's_order": {"agree": 1, "disagree": 0}, "mean_difference": 0.24, "mean_absolute_difference_as_percent_of_the_mean_size": 11.3, "mean_absolute_difference_in_changes_between_members_as_percent_of_their_mean_size": 10.8}, "RPBE against r²SCAN+rVV10": {"on_each_member's_sign": {"agree": 2, "disagree": 0}, "on_each_pair's_order": {"agree": 1, "disagree": 0}, "mean_difference": 0.215, "mean_absolute_difference_as_percent_of_the_mean_size": 10.1, "mean_absolute_difference_in_changes_between_members_as_percent_of_their_mean_size": 8.7}}}, {"quantity": "the segregation energy from a deep layer to the lowest site in the second outermost layer of the atoms that it replaces, with any cover left in place, in eV", "methods_and_checks": ["Plane-wave PAW DFT on slabs in the DFT code, with no zero-point terms. The structures were relaxed with r²SCAN+rVV10, and any other method is a single point on those. This sort of step missed our check against measurements. Against 6 measured segregation enthalpies on Si(001) and Ge(001), r²SCAN+rVV10 was off by 0.29 eV on average (53% of their mean size), and too low in 4. On the same structures the error was 0.30 eV (53%) in HSE06-D3(BJ), 0.26 eV (47%) in rev-vdW-DF2, 0.28 eV (51%) in RPBE. Of 9 differences over 0.3 eV between those cases, r²SCAN+rVV10 had the right sign in 8, and was off by 0.39 eV (72%) on average. The references are all one laboratory's, from growth that may not have reached equilibrium, and no compound was checked. RPBE has no dispersion term, so can put a state that dispersion binds, as it does a large adsorbed molecule, far too high. The methods' agreement is therefore also counted without it. "], "members": [{"member": "C sites", "note": "The program warned of one of its states in HSE06-D3(BJ).", "r²SCAN+rVV10": 0.06, "HSE06-D3(BJ)": 0.04, "rev-vdW-DF2": 0.07, "RPBE": 0.1}, {"member": "Si sites", "note": "Its own record lists a doubt.", "r²SCAN+rVV10": -0.98, "HSE06-D3(BJ)": -1.0, "rev-vdW-DF2": -0.92, "RPBE": -0.9}], "agreement": {"margin": 0.03, "all methods but RPBE": {"on_each_member's_sign": {"agree": 2, "disagree": 0}, "on_each_pair's_order": {"agree": 1, "disagree": 0}}, "all methods": {"on_each_member's_sign": {"agree": 2, "disagree": 0}, "on_each_pair's_order": {"agree": 1, "disagree": 0}}, "HSE06-D3(BJ) against r²SCAN+rVV10": {"on_each_member's_sign": {"agree": 2, "disagree": 0}, "on_each_pair's_order": {"agree": 1, "disagree": 0}, "mean_difference": -0.02, "mean_absolute_difference_as_percent_of_the_mean_size": 3.8, "mean_absolute_difference_in_changes_between_members_as_percent_of_their_mean_size": 0.0}, "rev-vdW-DF2 against r²SCAN+rVV10": {"on_each_member's_sign": {"agree": 2, "disagree": 0}, "on_each_pair's_order": {"agree": 1, "disagree": 0}, "mean_difference": 0.035, "mean_absolute_difference_as_percent_of_the_mean_size": 6.7, "mean_absolute_difference_in_changes_between_members_as_percent_of_their_mean_size": 4.8}, "RPBE against r²SCAN+rVV10": {"on_each_member's_sign": {"agree": 2, "disagree": 0}, "on_each_pair's_order": {"agree": 1, "disagree": 0}, "mean_difference": 0.06, "mean_absolute_difference_as_percent_of_the_mean_size": 11.5, "mean_absolute_difference_in_changes_between_members_as_percent_of_their_mean_size": 3.8}}}]}